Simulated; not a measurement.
{"formula": "HfMn2Ga4", "space_group": "I4/mmm", "property": "altermagnetism and spin splitting", "method": {"name": "r²SCAN", "program": "dft", "known_error": "Its classing of a given order agreed with a second analysis for all 137 antiferromagnets in our tests, so it is as sure as the calculated order and structure."}, "notes": ["The values leave out spin–orbit coupling.", "The remaining notes are on the crystal's structure and ground state.", "r²SCAN can give a metal moments that are too large, or that the real one lacks, and can choose the wrong order."], "caution": "The crystal's structure or ground state is in some doubt; see the notes after the results.", "values": {"is_altermagnet": false, "largest_spin_moment_within_a_sphere_μB": 3.26}, "structure": {"cell": {"a": 6.427, "c": 5.191}, "sites": [["Hf", "2a", 0, 0, 0], ["Mn", "4d", 0, 0.5, 0.25], ["Ga", "8h", 0.3039, 0.3039, 0]], "relaxed_in": "r²SCAN", "starting_structure": "a calculated one from the Alexandria database"}, "ground_state": {"method": "r²SCAN", "program": "dft", "energy_above_hull_meV_per_atom": 55, "magnetic_order": "antiferromagnetic"}, "notes_on_the_results": {"notes": ["In the calculated order, spins are parallel out to 2.60 Å, and opposed in half of the Mn–Mn pairs at 4.54 Å and in none at 5.19 Å. The real crystal's pattern can be another.", "It isn't an altermagnet, since a translation takes one spin's atoms to the other's, which makes the two spins' bands the same at every k-point. None of the orders that were searched is one.", "The remaining notes are on the crystal's structure and ground state.", "In its magnetic order, a distortion strains the crystal by up to 0.5% and shifts atoms by up to 0.01 Å, which is averaged out in the structure that is given."]}}